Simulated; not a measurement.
{"formula": "Cu2MnTe3", "space_group": "P2_1/m", "property": "magnetic ground state among collinear orders", "method": {"name": "r²SCAN+rVV10", "program": "dft", "known_error": "On metals of V to Ni other than oxides and halides in our tests, it told rightly whether a magnet has a net moment or is an antiferromagnet in 82 of 96, made strong magnets' net moments 14% too large on average, and gave moments to 13 of 22 that have no magnetic order. Its competing phases and elements may have used any of our builds. Put on one zero, their energies agreed within 0.13 meV per atom in nine of ten, but about one magnetic run in fifty ended in another state."}, "notes": ["The moments are spins alone, and a site's is that within a sphere whose radius is about 0.4 of its atom's shortest bond.", "A label such as Cu2 counts that element's sites, in the structure's order.", "The values with spin–orbit coupling rest on a further run, with no atom moved and the spins started along c. All the others leave it out.", "The polarisation is averaged over about 0.1 eV.", "Moments that are too large can reverse the polarisation's sign, as they do in iron.", "In our tests, without rVV10, r²SCAN made most magnetic metals' net moments too large, a few by over half. A weak moment can be several times too large, and even a large one may not be real."], "caution": "Some of these results are doubtful; see the notes after them.", "structure": {"cell": {"a": 7.477, "b": 3.785, "c": 10.224, "beta": 103.55}, "sites": [["Cu", "2e", 0.0438, 0.25, 0.4275], ["Cu", "2e", 0.5875, 0.25, 0.0809], ["Mn", "2e", 0.2211, 0.25, 0.7048], ["Te", "2e", 0.5827, 0.25, 0.8266], ["Te", "2e", 0.7176, 0.25, 0.4862], ["Te", "2e", 0.9426, 0.25, 0.1676]], "relaxed_in": "r²SCAN+rVV10", "starting_structure": "a calculated one from the Alexandria database"}, "values": {"magnetic_order": "ferromagnetic", "kind_of_order_is_decided_in_this_method": true, "net_moment_μB_per_formula_unit": 3.52, "magnetisation_T": 0.29, "site_moments_μB": {"Cu2": -0.04, "Mn": 3.88, "Te1": -0.08, "Te2": -0.08, "Te3": -0.1}, "spin_polarisation_at_fermi_level_percent": 52, "with_spin_orbit": {"sizes_of_spin_moments_μB": {"Mn": 3.88}, "net_spin_moment_μB_per_formula_unit": 3.52}, "without_it_on_the_same_k_points": {"sizes_of_spin_moments_μB": {"Mn": 3.87}, "net_spin_moment_μB_per_formula_unit": 3.47}, "list_of_orders": [{"order": "parallel spins", "energy_meV_per_magnetic_atom": 0}, {"order": "spins opposed in none of the Mn–Mn pairs at 3.79 Å, all at 5.05 Å, none at 6.75 Å, all at 6.84 Å and none at 7.47 Å", "energy_meV_per_magnetic_atom": 28}, {"order": "spins opposed in all of the Mn–Mn pairs at 3.79 Å, half at 5.05 Å, half at 6.75 Å, half at 6.84 Å and all at 7.47 Å", "energy_meV_per_magnetic_atom": 30}, {"order": "spins opposed in none of the Mn–Mn pairs at 3.79 Å, none at 5.05 Å, none at 6.75 Å, all at 6.84 Å and all at 7.47 Å", "energy_meV_per_magnetic_atom": 41}]}, "ground_state": {"method": "r²SCAN+rVV10", "program": "dft", "energy_above_hull_meV_per_atom": 15}, "notes_on_the_results": {"notes": ["By their coarse meshes of k-points, the list's energies can be several meV off.", "This is the lowest state found from 11 collinear starts. The list's distances and energies, per Mn, are from rougher runs with fewer k-points, on the structure relaxed from parallel spins. With the two compared states relaxed and with the full k-points, the best other state lies 21 meV per Mn higher. The list leaves out further states, from +43 up."]}}